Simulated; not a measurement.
{"formula": "Bi2Ti2O7", "space_group": "Fd-3m", "property": "refractive index and optical absorption", "method": {"name": "r²SCAN by independent particles, moved to HSE06's gap, without excitons, local fields, phonons or spin–orbit coupling", "program": "dft", "known_error": "In our tests on 54 crystals with direct gaps over 1.2 eV, it missed the refractive index measured below the gap by 3% on average, while Abbe numbers were about a quarter too high, and absorption near the edge was often only half the measured."}, "notes": ["If p, d or f levels of Bi form a band edge, spin–orbit coupling mixes them, which can brighten a weak or forbidden transition, though not one that parity forbids.", "The onsets share the error of HSE06's gap. In our tests on 25 oxides of early transition metals to which it gave 2 to 4 eV, HSE06 missed the measured gap, mostly an edge of absorption, by 0.4 eV on average, and was usually too wide.", "The remaining notes are on the crystal's structure and ground state.", "With spin–orbit coupling a gap in r²SCAN is usually too narrow, so it needn't be nearer the real one than the gap without."], "caution": "Some of these results are doubtful; see the notes after them.", "structure": {"origin_choice": 2, "cell": {"a": 10.322}, "sites": [["Bi", "16c", 0, 0, 0], ["Ti", "16d", 0.5, 0.5, 0.5], ["O", "8a", 0.125, 0.125, 0.125], ["O", "48f", 0.4264, 0.125, 0.125]], "relaxed_in": "r²SCAN", "starting_structure": "a calculated one from the Materials Project"}, "values": {"refractive_index_at_long_wavelengths": 2.58, "electronic_permittivity": 6.63, "refractive_index_at_589_nm": 2.72, "abbe_number": 14, "onset_of_direct_absorption_at_1_per_μm_eV": 3.93, "onset_above_band_gap_eV": 0.02, "onset_of_direct_absorption_at_10_per_μm_eV": 4.03, "direct_absorption_at_589_nm_per_μm": 0, "efficiency_of_an_ideal_solar_cell_0.5_μm_thick_by_direct_absorption_percent": 0.1}, "ground_state": {"method": "r²SCAN", "program": "dft", "energy_above_hull_meV_per_atom": 56, "magnetic_order": "none"}, "notes_on_the_results": {"notes": ["Every transition is moved up by 0.85 eV, which makes the least direct gap 3.90 eV, as in HSE06. That is also its band gap.", "The transition across r²SCAN's least direct gap, at X, is weak: its Kane energy 2|p|²/m is 0.12 eV, as a mean over polarisations. Several states lie at each end, and the Kane energy is summed over those at one end. The first transition at that point whose mean Kane energy is 1 eV or more lies 0.14 eV higher.", "Up to 11 eV, the mean ε₂, smoothed, has a peak of 16 at 4.6 eV.", "Spin–orbit coupling, which is left out, narrows the least direct gap by 0.52 eV, and may move the onsets by as much.", "The remaining notes are on the crystal's structure and ground state.", "Another structure of this formula, one from the Materials Project in space group Pna2_1, lies 38 meV per atom below the crystal.", "Without spin–orbit coupling, a wide gap in r²SCAN of an oxide of Bi is typically within about 10% of the measured edge of absorption."]}, "run_times": {"this_property": ["HSE06 single point with band energies (22 atoms, 3×3×3 k-mesh, bands at 3 k-points): 18 s on 16 vCPUs (AMD EPYC).", "r²SCAN single point with independent-particle optics, 2 runs (22 atoms, 4×4×4 k-mesh): 18 s (1 k-point for the optics, 54 empty bands) and 3.8 min (82 empty bands) on 4 vCPUs (AMD EPYC).", "Together these used 21 vCPU-minutes."]}}